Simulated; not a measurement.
{"formula": "Bi2OSe2", "space_group": "Ibam", "property": "phonon spectrum", "method": {"name": "harmonic phonons by finite displacements in r²SCAN+rVV10", "program": "Our DFT code for the forces and phonopy 4.13 for the interpolation, with our own scripts for the force constants and sums", "known_error": "In our tests of r²SCAN, 11 of 136 crystals with a measured structure had an imaginary mode, and in 7 crystals whose lowest mode was at 20i to 73i cm⁻¹, VASP's lay within 9 cm⁻¹ of it."}, "notes": ["The force constants are from frozen waves at 5 distinct wavevectors, on a superlattice that is at least 11 Å across.", "The LO–TO splitting is from Born charges and ε∞ found by perturbation theory in our DFT code with r²SCAN.", "The optical frequencies at Γ are without the shift of the longitudinal modes.", "The zone's boundary is listed only where a wave doubles the cell.", "The dispersion's lines are in the reciprocal axes of the conventional cell, and run from Γ up to the wave that doubles the primitive cell. A point with * is interpolated, which is least sure for the lowest branches, and can make a real mode imaginary. At ζ = 0 the longitudinal modes have their shift for that direction.", "A negative frequency is an imaginary one.", "Wavevectors q are in the reciprocal axes of the conventional cell. After ≡ comes the shortest equivalent one.", "The vibrations are calculated without spin–orbit coupling, which can shift them with such heavy atoms.", "The remaining notes are on the crystal's structure and ground state.", "Without spin–orbit coupling, the gap in r²SCAN+rVV10 of a compound of Pb, Bi or Po can be far wider than the real one, as it is in PbTe and Bi₂Te₃.", "With spin–orbit coupling a gap in r²SCAN+rVV10 is usually too narrow, so it needn't be nearer the real one than the gap without."], "caution": "Some of these results are doubtful; see the notes after them.", "values": {"has_imaginary_modes": true, "most_imaginary_frequency_cm-1": -54, "most_imaginary_at": "Γ", "highest_frequency_cm-1": 450, "optical_frequencies_at_gamma_cm-1": [-54, 27, 47, 52, 52, 54, 76, 83, 85, 88, 93, 112, 117, 124, 124, 128, 130, 135, 144, 160, 171, 273, 290, 308, 360, 368, 412], "highest_longitudinal_frequency_at_gamma_cm-1": 447, "frequencies_at_zone_boundary_cm-1": {"q = (0, 0, 1) ≡ (0, 1, 0)": [-33, 11, 14, 26, 47, 48, 49, 49, 61, 63, 72, 79, 101, 109, 110, 117, 117, 118, 120, 124, 132, 134, 175, 181, 273, 290, 326, 358, 375, 419], "q = (1/2, 1/2, 0)": [-27, -21, -18, 48, 50, 56, 61, 65, 66, 69, 78, 86, 86, 90, 101, 111, 112, 127, 129, 144, 156, 160, 165, 175, 273, 277, 291, 361, 398, 428], "q = (0, 1/2, 1/2)": [18, 18, 48, 48, 56, 56, 81, 81, 90, 90, 96, 96, 109, 109, 110, 110, 119, 119, 138, 138, 158, 158, 163, 163, 284, 284, 364, 364, 380, 380], "q = (1/2, 0, 1/2)": [21, 21, 50, 50, 55, 55, 61, 61, 87, 87, 101, 101, 105, 105, 115, 115, 121, 121, 134, 134, 139, 139, 175, 175, 277, 277, 359, 359, 369, 369]}, "dispersion_cm-1": {"(ζ, 0, 0)": {"ζ = 0": [-54, 0, 0, 0, 27, 47, 52, 54, 76, 83, 85, 88, 90, 112, 117, 124, 124, 128, 130, 130, 135, 144, 171, 178, 273, 290, 308, 360, 412, 447], "ζ = 1/2*": [-32, -21, -14, 37, 54, 56, 59, 63, 66, 68, 70, 83, 92, 97, 103, 112, 112, 128, 129, 129, 137, 155, 184, 186, 272, 277, 291, 361, 398, 439], "ζ = 1": [-33, 11, 14, 26, 47, 48, 49, 49, 61, 63, 72, 79, 101, 109, 110, 117, 117, 118, 120, 124, 132, 134, 175, 181, 273, 290, 326, 358, 375, 419]}, "(0, ζ, 0)": {"ζ = 0": [-54, 0, 0, 0, 27, 49, 52, 52, 54, 76, 83, 85, 93, 110, 112, 117, 124, 124, 128, 130, 144, 160, 171, 179, 273, 290, 315, 360, 368, 412], "ζ = 1/2*": [-45, 10, 17, 21, 44, 47, 49, 52, 56, 70, 81, 83, 87, 111, 111, 119, 120, 124, 131, 133, 137, 149, 158, 182, 273, 290, 321, 359, 371, 416], "ζ = 1": [-33, 11, 14, 26, 47, 48, 49, 49, 61, 63, 72, 79, 101, 109, 110, 117, 117, 118, 120, 124, 132, 134, 175, 181, 273, 290, 326, 358, 375, 419]}, "(0, 0, ζ)": {"ζ = 0": [0, 0, 0, 27, 47, 52, 52, 54, 76, 83, 85, 88, 93, 112, 117, 124, 124, 128, 130, 135, 139, 144, 160, 171, 273, 308, 351, 360, 368, 412], "ζ = 1/2*": [1, 26, 42, 50, 52, 59, 75, 80, 89, 92, 98, 100, 106, 107, 110, 113, 119, 122, 135, 138, 139, 146, 178, 180, 280, 287, 363, 364, 372, 389], "ζ = 1": [-33, 11, 14, 26, 47, 48, 49, 49, 61, 63, 72, 79, 101, 109, 110, 117, 117, 118, 120, 124, 132, 134, 175, 181, 273, 290, 326, 358, 375, 419]}}, "density_of_states": {"bin_width_cm-1": 25, "percent_of_modes": [5, 9, 13, 14, 15, 13, 6, 3, 0, 0, 3, 4, 2, 1, 6, 3, 2, 0], "percent_imaginary": 1.8}, "mean_frequency_cm-1": null, "zero_point_energy_meV_per_atom": null, "vibrational_entropy_J_per_K_mol_atoms": null, "isochoric_heat_capacity_J_per_K_mol_atoms": null}, "structure": {"cell": {"a": 6.99, "b": 11.551, "c": 5.834}, "sites": [["Bi", "8j", 0.2156, 0.0925, 0], ["O", "4a", 0, 0, 0.25], ["Se", "8j", 0.1511, 0.3653, 0]], "relaxed_in": "r²SCAN+rVV10", "starting_structure": "a calculated one from the Alexandria database"}, "ground_state": {"method": "r²SCAN+rVV10", "program": "our DFT code", "energy_above_hull_meV_per_atom": 102, "magnetic_order": "none"}, "notes_on_the_results": {"notes": ["There are imaginary modes at 3 of the 5 wavevectors that were calculated. The lowest calculated mode is 54i cm⁻¹ at Γ. It has 70% of its kinetic energy on Se and 29% on Bi, and moves the atoms mostly along c. Se moves furthest. So the crystal would distort at 0 K, unless zero-point motion prevents it. Heat can make such a structure stable, which harmonic phonons can't show.", "The sums over the modes don't count as values, since they need every mode to be real. With every imaginary mode, which is 1.8% of all, taken as a real one of the same size, the sums over the zone give a mean frequency of 143 cm⁻¹, a zero-point energy of 26.6 meV per atom, and at 298 K an entropy of 42.4 and a heat capacity of 23.5 J/(K·mol of atoms). The lowest gap in the spectrum runs from 186 to 270 cm⁻¹.", "The remaining notes are on the crystal's structure and ground state.", "Another structure of this formula, one from the Materials Project in space group P4/nmm, lies 70 meV per atom below the crystal."]}, "run_times": {"this_property": ["Our DFT code, r²SCAN+rVV10 single point (10 atoms, 128 k-points): 16 s on 4 vCPUs (AMD EPYC).", "Our DFT code, r²SCAN+rVV10 single point, 41 runs: from 11 s (10 atoms, 128 k-points) to 39 s (20 atoms, 64 k-points) on 16 vCPUs (AMD EPYC), summing to 16 min.", "Our DFT code, r²SCAN DFPT permittivity and Born charges with their ground state (10 atoms, 120 k-points, 640-point k-mesh for the density and further k-points of its own for the field's response): 89 s on 16 vCPUs (AMD EPYC).", "phonopy, phonon spectrum and thermal properties from given force constants (10 atoms): 3 s on 4 vCPUs (AMD EPYC).", "phonopy, phonon density of states from given force constants (10 atoms): 3 s on 4 vCPUs (AMD EPYC).", "phonopy, phonon dispersion from given force constants (10 atoms): 2 s on 4 vCPUs (AMD EPYC).", "Together these used 4.6 vCPU-hours."]}}